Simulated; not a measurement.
{"formula": "Ce6IrBr10", "space_group": "P-1", "property": "orbital make-up of the electronic states", "method": {"name": "r²SCAN+U (U = 1 eV on Ce), with Löwdin's projections of the states", "program": "dft", "known_error": "We haven't tested it with a U on an f shell, and without a U another choice of orbitals often changes a share by 10 to 60% of itself, and typically moves a centre by 0.1 eV, or by 0.3 for an early metal's d and 0.7 for a metal's p."}, "notes": ["The DFT code projects the states on free atoms' orbitals, made orthogonal by Löwdin's method, and our own script averages over energy, so counts and shares are approximate.", "A shell's centre is the mean energy of the middle 80% of its filled states, over all its element's atoms, and its marks are the means around their 10% and 90% points. Its count includes its share of the bonds, so a formally empty shell has one too.", "Energies are from the valence-band top, and states are counted down to −12 eV, or −17 for Ce 5d and Br 4p. A shell may have gaps between its marks, so its centre is a mean and needn't be a level. Weight in a distant band can pull a mark far out, and the centre too.", "The U lowers the filled states of the shell that it acts on and raises the empty ones, so these figures depend on its size.", "The shares of the highest filled and the lowest empty state are means over any states that are degenerate with them. Those within 0.3 eV can differ, since a flatter band nearby can outweigh that state.", "The rest of the states lies in shells that aren't named, such as most elements' outer s, or in no orbital, as between the atoms. Most metals' empty p shells aren't projected on, so their neighbours' counts and shares take in part of that weight.", "The d shell of Ce is wide enough to take in part of the neighbours' states, so its weight in the filled states can be too high.", "These states are calculated without spin–orbit coupling, which would split Br 4p, Ce 4f and Ir 5d.", "The remaining notes are on the crystal's structure and ground state.", "In our tests on UO₂, CeO₂ and CeF₃, the gap in r²SCAN+U was about 1 to 3 eV too narrow (against the measured gaps in Chen and Kaltsoyannis, J. Phys. Chem. C 126, 11426, 2022; Lukens et al., Chemical Science, 2023; and Itoh et al., Journal of Luminescence, 2009).", "r²SCAN+U can choose the wrong magnetic order, or give one to a crystal that really has none."], "caution": "The crystal's structure or ground state is in some doubt; see the notes after the results.", "values": {"filled_shells": {"Ce 5d": {"electrons_per_atom": 1.8, "centre_eV": -3.29, "lower_mark_eV": -7.0, "upper_mark_eV": -0.1}, "Ce 4f": {"electrons_per_atom": 1.2, "centre_eV": -1.45, "lower_mark_eV": -2.7, "upper_mark_eV": -1.0}, "Ir 5d": {"electrons_per_atom": 7.7, "centre_eV": -3.04, "lower_mark_eV": -3.4, "upper_mark_eV": -2.7}, "Br 4p": {"electrons_per_atom": 5.4, "centre_eV": -4.97, "lower_mark_eV": -5.9, "upper_mark_eV": -4.1}}, "shares_within_0.3_eV_of_the_valence_band_top_percent": {"Ce 5d": 70, "Ce 4f": 9, "Br 4p": 5, "the rest": 16}, "shares_within_0.3_eV_of_the_conduction_band_bottom_percent": {"Ce 4f": 86, "Ce 5d": 10, "Br 4p": 1, "the rest": 2}, "shares_of_the_highest_filled_state_percent": {"Ce 5d": 65, "Ce 4f": 13, "Br 4p": 6, "the rest": 17}, "shares_of_the_lowest_empty_state_percent": {"Ce 5d": 61, "Ce 4f": 23, "Br 4p": 4, "the rest": 13}}, "structure": {"cell": {"a": 7.739, "b": 9.447, "c": 9.681, "alpha": 110.37, "beta": 106.95, "gamma": 97.23}, "sites": [["Ce", "2i", 0.0228, 0.8906, 0.6873], ["Ce", "2i", 0.125, 0.761, 0.0465], ["Ce", "2i", 0.377, 0.1999, 0.149], ["Ir", "1a", 0, 0, 0], ["Br", "2i", 0.0899, 0.8337, 0.3677], ["Br", "2i", 0.1932, 0.6344, 0.7351], ["Br", "2i", 0.2558, 0.4648, 0.0829], ["Br", "2i", 0.3712, 0.2858, 0.4694], ["Br", "2i", 0.4494, 0.0759, 0.8263]], "relaxed_in": "r²SCAN+U (U = 1 eV on Ce)", "starting_structure": "a guess, made by putting other elements into another crystal's structure, and relaxing or resizing it with learned potentials"}, "ground_state": {"method": "r²SCAN+U", "program": "dft", "energy_above_hull_meV_per_atom": 0, "magnetic_order": "antiferromagnetic", "kind_of_order_is_decided_in_this_method": false}, "notes_on_the_results": {"notes": ["The remaining notes are on the crystal's structure and ground state.", "The magnetic order is undecided, since the lowest states are too close to rank with confidence.", "The electrons with a U may settle in several states, and this is the lowest that a search found in this cell.", "The ground state's band edges weren't searched for again with spin–orbit coupling, so its gap with that may be too wide."]}, "run_times": {"this_property": ["r²SCAN+U single point with density of states (34 atoms, 48 k-points, 192-point k-mesh for the density of states, spin-polarised): 34 min on 16 vCPUs (Intel Xeon)."]}}